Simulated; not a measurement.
{"formula": "ScMnC", "space_group": "C2/m", "property": "magnetocrystalline anisotropy and orbital moments", "method": {"name": "r²SCAN with spin–orbit coupling, in the projected form, by second variation, summed by tetrahedra", "program": "dft", "known_error": "On 20 ferromagnetic metals in our tests, given their measured structures and orders, it had the measured easy direction for 16 and the anisotropy constant within a factor of two for 10, but another order can reverse its sign. r²SCAN has no unique form for spins that can tilt. On 60 random magnets with small cells, in the DFT code but with smearing, older PAW data and coarser k-meshes, the spin–orbit part in its multicollinear form, which we trust less, differed from the projected form's by a median of 21%, and had the other sign for 6. In the projected form, second variation came within 10% of self-consistent runs for 56 of the 58 of those that had both."}, "notes": ["In the calculated order, spins are opposed in all of the Mn–Mn pairs at 2.49 Å and in none at 2.78 Å. The real crystal's pattern can be another.", "The anisotropy is for 0 K, and includes the dipolar energy. We haven't tested the orbital moments against measurements.", "The remaining notes are on the crystal's structure and ground state.", "r²SCAN can give a metal moments that are too large, or that the real one lacks, and can choose the wrong order."], "structure": {"cell": {"a": 8.913, "b": 3.095, "c": 6.113, "beta": 121.81}, "sites": [["Sc", "4i", 0.0751, 0, 0.3546], ["Mn", "4i", 0.3227, 0, 0.9236], ["C", "4i", 0.3177, 0, 0.2749]], "relaxed_in": "r²SCAN", "starting_structure": "a calculated one from the Alexandria database"}, "values": {"anisotropy_constant_MJ_per_m3": 0.17, "anisotropy_energy_meV_per_magnetic_atom": 0.039, "easy_axis": "[0.80 0 1]", "hard_axis": "b", "direction_is_clear_of_the_k_point_error": true, "orbital_moments_μB": {"spins along [0.80 0 1]": {"Mn": 0.004, "C": -0.001}, "spins along [−0.41 0 1]": {"Mn": 0.003, "C": -0.002}}}, "ground_state": {"method": "r²SCAN", "program": "dft", "energy_above_hull_meV_per_atom": 137, "magnetic_order": "antiferromagnetic"}, "notes_on_the_results": {"notes": ["Spin–orbit coupling is added to the collinear state by second variation. In r²SCAN the spin moments within atomic spheres are Sc ±0.10, Mn ±2.20, C ±0.11 μB.", "The easiest direction is [0.80 0 1]. Spins along [−0.41 0 1] cost 0.0387 meV per magnetic atom more, and along b, the hardest, 0.1109. The barrier between the first two is K = 0.173 MJ/m³, to within about 0.009 from the k-points and how they are summed.", "In meV per magnetic atom, the energy along [−0.41 0 1] less that along [0.80 0 1] is made of +0.0006 from spin–orbit coupling in second variation with smearing, −0.0002 from removing the smearing and +0.0383 from the dipolar fields between the atoms (without a sample's shape). Half the change in each element's spin–orbit energy is Sc −0.0010, Mn −0.0003, C +0.0009. That splits what two elements cause together equally between them, and would add up to the first part if second order were exact. Here the shares add up to −0.0005, which is far from it, so they are at best a rough guide to which element causes the anisotropy.", "Orbital moments are means over a site's atoms, projected on orthogonalised (Löwdin) atomic orbitals, in second variation, and positive where parallel to the atom's spin.", "The dipolar part is summed over the spin density of the run without spin–orbit coupling. It leaves out each atom's field on itself, taking an atom to be all the points that lie nearest to it. With touching spheres as the atoms, it would be +0.0356 meV per magnetic atom, in place of +0.0383.", "In its projected form, r²SCAN sees the spin density only along the direction that is being tested, so a tilt of the spins away from that direction has no exchange field.", "The finest k-mesh has 2,016 points. The directions' energies are summed on it by tetrahedra, which have no smearing but converge more slowly with the k-mesh. The density, the spin and orbital moments and the elements' shares have a Gaussian smearing of 0.1 eV. The PAW data and the cutoff, of 528 eV, are the defaults of the DFT code."]}, "run_times": {"this_property": ["r²SCAN single point (12 atoms, 252 k-points, spin-polarised): 22 s on 8 vCPUs (Intel Xeon).", "NumPy and SciPy, dipolar sum over the spin density: 4 s on 8 vCPUs (Intel Xeon).", "r²SCAN single point with force-theorem magnetic anisotropy, continued from the converged state (12 atoms, 252 k-points, 2,016-point k-mesh for the non-self-consistent bands, spin-polarised): 5.0 min on 8 vCPUs (Intel Xeon).", "Together these used 43 vCPU-minutes."]}}